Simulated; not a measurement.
{"formula": "TmBi2O4Cl", "space_group": "P4/mmm", "property": "infrared spectrum", "method": {"name": "r²SCAN, from the harmonic vibrations at Γ and the Born charges", "program": "our DFT code", "known_error": "In our tests of r²SCAN on 200 measured infrared and Raman lines of 41 crystals, half of the frequencies were within 1.6% and nine in ten within 7%, soft ones worst, but no intensity was compared with a measurement; none of those tests used our PAW files with 4f in the core."}, "notes": ["By symmetry, the optical modes are 2A1g + B1g + 3Eg, seen in Raman spectra alone; 3A2u + 4Eu, seen in infrared spectra alone; and B2u, seen in neither.", "Only a few kinds of bond are examined in naming a mode's motion, so it may also stretch others.", "The lines are at their harmonic, transverse frequencies. Stability away from Γ wasn't calculated. Intensities are areas, averaged over directions and for a mole of the formula as it's written. A relative one has the largest as 100, and is null where symmetry forbids the line. Brackets give the direction of the field that is absorbed. Only the main shares of the kinetic energy are given.", "The values leave out spin–orbit coupling.", "The remaining notes are on the crystal's structure and ground state.", "Tm is calculated as trivalent, with its 4f electrons held in the core, so their moment and levels are left out. Its PAW file is pslibrary's, regenerated with an added f projector that was set by agreement with VASP.", "Tm's empty 4f level may really lie below the conduction band, and narrow the gap.", "The gap in r²SCAN is typically 20 to 30% too narrow, by our tests.", "With spin–orbit coupling a gap in r²SCAN is usually too narrow, so it needn't be nearer the real one than the gap without.", "The ground state's values with spin–orbit coupling are our DFT code's without it, plus the changes that VASP finds in r²SCAN, since our DFT code can't add it with our PAW files that hold 4f electrons in the core."], "caution": "The crystal's structure or ground state is in some doubt; see the notes after the results.", "structure": {"cell": {"a": 3.83, "c": 8.946}, "sites": [["Tm", "1a", 0, 0, 0], ["Bi", "2h", 0.5, 0.5, 0.2756], ["O", "4i", 0, 0.5, 0.1502], ["Cl", "1b", 0, 0, 0.5]], "relaxed_in": "r²SCAN", "starting_structure": "a measured one from the Crystallography Open Database"}, "values": {"infrared_active_lines": 7, "strongest_line_cm-1": 275, "its_intensity_km_per_mol": 3943, "total_intensity_km_per_mol": 6630, "highest_polar_longitudinal_frequency_cm-1": 562, "lines": [{"frequency_cm-1": 58, "symmetry": "Eg", "relative_intensity": null, "raman_active": true, "kinetic_energy": "Bi 96%"}, {"frequency_cm-1": 99, "symmetry": "Eu (⊥ c)", "relative_intensity": 13, "raman_active": false, "kinetic_energy": "Cl 77%, Bi 18%"}, {"frequency_cm-1": 106, "symmetry": "A2u (∥ c)", "relative_intensity": 7, "raman_active": false, "kinetic_energy": "Cl 84%"}, {"frequency_cm-1": 107, "symmetry": "Eu (⊥ c)", "relative_intensity": 0, "raman_active": false, "kinetic_energy": "Tm 65%, Bi 17%, Cl 17%"}, {"frequency_cm-1": 129, "symmetry": "A1g", "relative_intensity": null, "raman_active": true, "kinetic_energy": "Bi 96%"}, {"frequency_cm-1": 198, "symmetry": "A2u (∥ c)", "relative_intensity": 0, "raman_active": false, "kinetic_energy": "Tm 58%, Bi 34%"}, {"frequency_cm-1": 275, "symmetry": "Eu (⊥ c)", "relative_intensity": 100, "raman_active": false, "kinetic_energy": "O 90%", "motion": "stretches Tm–O"}, {"frequency_cm-1": 283, "symmetry": "Eg", "relative_intensity": null, "raman_active": true, "kinetic_energy": "O 96%", "motion": "stretches Bi–O and Tm–O"}, {"frequency_cm-1": 315, "symmetry": "B2u", "relative_intensity": null, "raman_active": false, "kinetic_energy": "O 100%", "motion": "stretches Tm–O and Bi–O"}, {"frequency_cm-1": 432, "symmetry": "A2u (∥ c)", "relative_intensity": 28, "raman_active": false, "kinetic_energy": "O 90%", "motion": "stretches Tm–O and Bi–O"}, {"frequency_cm-1": 450, "symmetry": "B1g", "relative_intensity": null, "raman_active": true, "kinetic_energy": "O 100%", "motion": "stretches Tm–O and Bi–O"}, {"frequency_cm-1": 480, "symmetry": "Eg", "relative_intensity": null, "raman_active": true, "kinetic_energy": "O 100%", "motion": "stretches Bi–O and Tm–O"}, {"frequency_cm-1": 482, "symmetry": "Eu (⊥ c)", "relative_intensity": 19, "raman_active": false, "kinetic_energy": "O 100%", "motion": "stretches Bi–O"}, {"frequency_cm-1": 562, "symmetry": "A1g", "relative_intensity": null, "raman_active": true, "kinetic_energy": "O 96%", "motion": "stretches Tm–O and Bi–O"}]}, "ground_state": {"method": "r²SCAN", "program": "our DFT code", "energy_above_hull_meV_per_atom": 0, "magnetic_order_without_4f_moments": "none"}, "notes_on_the_results": {"notes": ["The Born charges, as means over directions and each element's atoms, are 4.08 for Tm, 4.19 for Bi, −2.65 for O and −1.86 for Cl. A line's dipole needn't follow from the mean Born charges, since their principal values run from 2.71 to 4.92 for Bi and from −3.70 to −2.12 for O.", "The remaining notes are on the crystal's structure and ground state.", "The ground state's band edges weren't searched for again with spin–orbit coupling, so its gap with that may be too wide."]}, "run_times": {"this_property": ["Our DFT code, r²SCAN DFPT Γ-point phonons, permittivity and Born charges with their ground state (8 atoms, 100 k-points, 400-point k-mesh for the field's response in a reduced basis, 1,176-point k-mesh for the sum of the electric susceptibility): 3.1 min on 16 vCPUs (Intel Xeon)."]}}